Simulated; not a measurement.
{"step": "Si–H + H in a bond of the channel → bare Si + H₂, in a cell of charge +1", "site": "a dangling bond on Si, backed by two Ge and one O", "place": "0.4 Å into the Si₀.₇₅Ge₀.₂₅ from interface 4, the lower (001) face of Si₀.₇₅Ge₀.₂₅ under SiO₂", "stack": "HfO₂/SiO₂ on Si₀.₇₅Ge₀.₂₅(001)", "series": ["H that takes the H off one passivated site (at H114, a dangling bond on Si, backed by two Ge and one O) in a stack of HfO₂/SiO₂ on Si₀.₇₅Ge₀.₂₅(001), by that H", "the step X–H + H in a bond of the channel → bare X + H₂, in a cell of charge +1 (X is the site's own atom), at the dangling bonds in a stack of HfO₂/SiO₂ on Si₀.₇₅Ge₀.₂₅(001)", "X–H + H in a bond of the channel → bare X + H₂, in a cell of charge +1 (X is the site's own atom), at the dangling bond that H114 leaves in a stack of HfO₂/SiO₂ on Si(001), and in stacks of the same bonding, by the channel's share of Ge"], "model": "The clean cell has 289 atoms and is 10.9 × 10.9 Å in the plane. It repeats 16 Å of Si₀.₇₅Ge₀.₂₅, 6 Å of amorphous SiO₂, 10 Å of amorphous HfO₂ and 6 Å of amorphous SiO₂, with no vacuum. The cell is a periodic stack of 16 Å of Si₀.₇₅Ge₀.₂₅(001), at Si's r²SCAN lattice in the plane, and 10 Å of amorphous HfO₂, of about 9.5 g/cm³, with 6 Å of amorphous SiO₂ between them on each side. The alloy is ordered, and its outermost plane on each face is all Si. The channel's two faces have 24 Si–O and 4 Si–H bonds, and 2 Si–Si between their own atoms. The film has just enough oxygen to close every shell. The learned potentials NEP89 and PET-MAD melted the film and cooled it over about 160 ps, with restraints that kept the faces' chosen bonds, the layers and a small dipole, and kept it from crystallising. It was chosen from several such quenches for a clean gap and a weak field in the channel, in r²SCAN, as HfO₂/SiO₂ on Si(001), whose elements were then changed. r²SCAN made and undid 12 defects in it, to let it settle, and relaxed its atoms and its period. A real interface has many local structures, and this is only one model.", "method": "Plane-wave PAW DFT in our DFT code, with waves that fade out about a cutoff of 510 eV and end at 561, the one k-point (¼, ¼, ¼) and 0.01 eV of Gaussian smearing. A model of springs sketched routes for this step, with its possible partners and the sides from which they meet. A learned potential followed those, and proposed 4 routes. The meta-GGA r²SCAN took a single point at each one's top, and relaxed the ends of each, with all atoms free in a fixed lattice. It ran a climbing-image nudged elastic band of five inner images on 2 of them, and the one with about the lowest top is given, with a preference for the named bonds and for low ends. The screened hybrid HSE06 then relaxed that route's ends and band again. The values in the double range-separated hybrid HISS are single points on HSE06's structures. A charge's periodic images are removed by this study's own solution of Komsa and Pasquarello's model for layered dielectrics. A band edge is the bulk's in the same functional, lined up by the potential in its layer. Every functional's start, top and end were solved with a search for lower electronic states. This is one step at one site of one model, and another mechanism can be lower. The energies have no vibrations, tunnelling or temperature.", "known_errors": "Against 10 measured activation energies of H₂'s reaction with dangling bonds and of the H's loss, with zero-point terms, HSE06 was 0.35 eV off on average (16% of their size). That missed our marks, but beat predicting no change between like cases. The others' mean misses were: HISS 0.36 eV (17%), r²SCAN 0.39 eV (18%). At the Si and Ge of a channel, its barriers counted from H₂ in the gas were on average 0.33 eV too low (21%), and its energies to free an H atom 0.48 eV too high (18%). Some of the measured barriers count from H₂ dissolved in the oxide, which could move that first error by 0.1 eV (6%) either way. Those are all in Si, SiGe, SiC or SiO₂, and no other material's, passivant's or step's energy was checked. This stack's HSE06 barrier for holes from amorphous HfO₂ into amorphous SiO₂, as a mean over its interfaces, is 0.54 eV (53%) under the median of 2 laboratories' measurements. In 162 cases drawn at random, a wider search from another seed found a top over 0.1 eV lower in r²SCAN for 11, by up to 1.05 eV (65% of its barrier). In 124 cases, VASP's r²SCAN barrier on the same structures differed by 0.01 eV on average (0.9%). A site alone was relaxed once from the clean stack's structure, with no search for lower forms. ", "conventions": "The reaction energy is the end's less the start's. Each is this route's own local minimum, with the reactants or the products side by side, and their lowest form can lie well under it. Atoms keep their numbers in the clean stack, but for added ones and the site's own H, which follow those, and z runs across the layers. Each near atom is given in one periodic image, so a bond may cross the cell's edge. An IAO charge is an atom's charge in our DFT code's intrinsic atomic orbitals. This thin cell's gap is wider than the bulk's, so it can hold a carrier on atoms that it would leave in a thick layer.", "bonds_in_HSE06": {"broken": ["Si4–H290", "Si4–H291", "Ge10–H291"], "formed": ["Si4–Ge10", "H290–H291"]}, "barrier_eV": {"HSE06": 1.25, "HISS": 1.4, "r²SCAN": 1.22}, "reverse_barrier_eV": {"HSE06": 0.83, "HISS": 0.91, "r²SCAN": 0.85}, "reaction_energy_eV": {"HSE06": 0.42, "HISS": 0.48, "r²SCAN": 0.37}, "eV over the neutral dangling bond alone, H₂ in the gas and a hole at the valence edge of Si₀.₇₅Ge₀.₂₅": {"start": {"HSE06": -0.49, "HISS": -0.69, "r²SCAN": -0.27}, "top": {"HSE06": 0.76, "HISS": 0.7, "r²SCAN": 0.95}, "end": {"HSE06": -0.07, "HISS": -0.21, "r²SCAN": 0.1}}, "agreement_of_the_functionals": {"spread_of_the_barrier": "0.18 eV, or 14% of HSE06's barrier", "all_give_the_reaction_energy_one_sign": true}, "paths": {"HSE06": {"distance_along_it_angstrom": [0.0, 1.24, 2.58, 3.77, 4.75, 5.79, 7.33], "uncorrected_energy_eV": [0.0, 1.24, 0.51, 0.49, 0.51, 0.48, 0.44], "lengths_angstrom": {"Si1–H291": [3.18, 3.15, 4.03, 4.74, 5.31, 5.44, 5.75], "Si4–Ge10": [3.02, 2.44, 2.31, 2.31, 2.31, 2.3, 2.3], "Si4–H290": [1.48, 1.6, 2.25, 2.73, 2.94, 3.21, 4.04], "Si4–H291": [1.57, 1.59, 2.23, 2.57, 2.97, 3.6, 4.61], "Ge10–H291": [1.77, 2.14, 3.34, 4.07, 4.57, 5.02, 5.78], "H290–H291": [2.31, 1.12, 0.76, 0.75, 0.75, 0.75, 0.75]}}, "r²SCAN": {"distance_along_it_angstrom": [0.0, 1.27, 2.58, 3.53, 4.89, 6.14, 7.39], "uncorrected_energy_eV": [0.0, 1.21, 0.54, 0.5, 0.48, 0.45, 0.39], "lengths_angstrom": {"Si1–H291": [3.2, 3.18, 4.01, 4.54, 5.63, 5.53, 5.77], "Si4–Ge10": [3.03, 2.43, 2.31, 2.31, 2.31, 2.31, 2.3], "Si4–H290": [1.48, 1.6, 2.34, 2.74, 3.28, 3.36, 4.03], "Si4–H291": [1.57, 1.6, 2.26, 2.67, 3.15, 3.78, 4.61], "Ge10–H291": [1.79, 2.18, 3.33, 3.97, 4.88, 5.17, 5.79], "H290–H291": [2.33, 1.13, 0.75, 0.75, 0.75, 0.75, 0.75]}}}, "hydrogen's_vibrations_in_r²SCAN": {"moving_atoms_with_all_others_held": ["H290", "H291"], "harmonic_modes_per_cm": {"start": [423, 649, 730, 1020, 1733, 2174], "top": ["1092i", 417, 563, 911, 1745, 1762], "end": [216, 246, 301, 377, 746, 4270]}, "zero_point_energy_to_add_eV": {"barrier": {"H": -0.083, "D": -0.058}, "reverse_barrier": {"H": -0.047, "D": -0.033}, "reaction_energy": {"H": -0.036, "D": -0.025}}}, "rates": {"about": "Estimates as (kT/h) exp(−barrier/kT), with any zero-point term above, and with no entropy or tunnelling. They are for atoms that already lie as at that end, so the supply of a reactant isn't in them. A barrier under 0.15 eV has none, nor has a path with no top between its ends, or an end that is held or that lies over a dip. The isotope ratio is from the harmonic partition functions of the modes above. An error of 0.1 eV is a factor of 18 at 125 °C, and of 6 at 400 °C.", "forward at 125 °C": {"log10_per_second": {"HSE06": -1.9, "HISS": -3.8, "r²SCAN": -1.5}, "spread_in_decades": 2.3, "rate_over_that_with_D_for_every_moving_H": 2.1}, "forward at 400 °C": {"log10_per_second": {"HSE06": 4.4, "HISS": 3.3, "r²SCAN": 4.6}, "spread_in_decades": 1.3, "rate_over_that_with_D_for_every_moving_H": 1.7}, "reverse at 125 °C": {"log10_per_second": {"HSE06": 3.0, "HISS": 2.0, "r²SCAN": 2.8}, "spread_in_decades": 1.0, "rate_over_that_with_D_for_every_moving_H": 2.7}, "reverse at 400 °C": {"log10_per_second": {"HSE06": 7.3, "HISS": 6.7, "r²SCAN": 7.1}, "spread_in_decades": 0.6, "rate_over_that_with_D_for_every_moving_H": 2.2}}, "electrons_in_HSE06": {"gap of Si₀.₇₅Ge₀.₂₅, eV": 0.91, "start": {"iao_charges": {"H290": -0.09, "H291": -0.12, "Si4": 0.91, "Si1": 1.12, "Ge10": 0.1}, "localised orbitals over the valence edge of Si₀.₇₅Ge₀.₂₅": [{"eV": 0.84, "spin": "both", "filling": 0.0, "largest_shares": {"Ge10": 0.21, "H291": 0.09, "Si4": 0.07, "Si19": 0.04}}]}, "top": {"iao_charges": {"H290": 0.0, "H291": 0.13, "Si4": 0.78, "Si1": 1.11, "Ge10": -0.18}, "localised orbitals over the valence edge of Si₀.₇₅Ge₀.₂₅": [{"eV": 1.03, "spin": "both", "filling": 0.0, "largest_shares": {"H291": 0.1, "Ge15": 0.07, "Si4": 0.07, "H290": 0.05}}]}, "end": {"iao_charges": {"H290": 0.02, "H291": 0.03, "Si4": 0.86, "Si1": 1.13, "Ge10": -0.2}, "localised orbitals over the valence edge of Si₀.₇₅Ge₀.₂₅": [{"eV": 0.5, "spin": "both", "filling": 0.0, "largest_shares": {"Si4": 0.44}}]}}, "ends_in_HSE06": {"start": [{"atom": "H290", "bonds_angstrom": {"Si4": 1.481}}, {"atom": "H291", "bonds_angstrom": {"Si4": 1.574, "Ge10": 1.774}, "bond_angles_degrees": [128.6]}, {"atom": "Si4", "bonds_angstrom": {"H290": 1.481, "H291": 1.574, "O110": 1.607, "Ge15": 2.344}, "bond_angles_degrees": [98.0, 102.9, 108.9, 111.7, 113.3, 119.5]}, {"atom": "Si1", "bonds_angstrom": {"O109": 1.616, "O111": 1.635, "Ge9": 2.325, "Ge10": 2.42}, "bond_angles_degrees": [95.2, 101.6, 107.2, 109.1, 111.4, 131.5]}, {"atom": "Ge10", "bonds_angstrom": {"H291": 1.774, "Si19": 2.4, "Si18": 2.414, "Si1": 2.42}, "bond_angles_degrees": [90.7, 97.5, 106.6, 114.0, 119.8, 122.8]}], "end": [{"atom": "H290", "bonds_angstrom": {"H291": 0.754}}, {"atom": "H291", "bonds_angstrom": {"H290": 0.754}}, {"atom": "Si4", "bonds_angstrom": {"O110": 1.595, "Ge10": 2.303, "Ge15": 2.321}, "bond_angles_degrees": [111.2, 112.0, 127.9]}, {"atom": "Si1", "bonds_angstrom": {"O109": 1.618, "O111": 1.637, "Ge9": 2.319, "Ge10": 2.416}, "bond_angles_degrees": [93.5, 104.9, 107.2, 108.9, 110.8, 130.3]}, {"atom": "Ge10", "bonds_angstrom": {"Si4": 2.303, "Si18": 2.411, "Si1": 2.416, "Si19": 2.449}, "bond_angles_degrees": [87.3, 106.3, 107.1, 110.4, 119.2, 124.9]}]}, "near_atoms_in_HSE06_angstrom": {"start": {"H291": [-0.08, -0.11, 0.67], "H290": [0.86, -1.2, -1.14], "Si4": [0.28, -1.56, 0.18], "Ge10": [-1.32, 0.4, 1.83], "O110": [-1.16, -2.26, 0.07], "Si1": [-2.44, 2.01, 0.42], "O109": [-1.14, 2.95, 0.22], "O152": [1.13, 2.14, -2.38], "O115": [3.03, 1.33, -0.83], "Si18": [0.33, 1.62, 3.11], "Ge15": [1.64, -2.59, 1.79], "O111": [-3.21, 1.84, -1.01], "Si2": [0.05, 4.07, 0.33], "Si19": [-2.5, -1.26, 3.11], "Si3": [-2.03, -3.62, 0.43], "O194": [-1.58, 3.11, -2.55], "O155": [-1.61, -2.67, -3.07], "O199": [3.2, 0.63, -3.35], "Si243": [-3.11, 2.53, -2.48], "Si7": [3.25, -3.75, 0.52], "O117": [2.8, -4.33, -0.93], "Ge9": [-3.95, 2.96, 1.91], "O267": [-0.81, 1.7, -4.99], "Ge26": [-1.09, 2.95, 4.5], "O187": [-1.84, -0.47, -5.2], "Hf266": [-0.99, -2.36, -4.97], "Si25": [-3.73, 0.14, 4.59], "Ge17": [-2.44, 4.42, 3.12], "O192": [1.45, -2.72, -5.15], "O134": [2.4, -0.36, -5.58], "Si166": [2.65, -1.9, -5.97]}, "top, those over 0.1 Å from the start": {"H291": [0.0, 0.0, 0.0], "H290": [0.74, -0.63, -0.56], "Si4": [0.06, -1.46, 0.64], "Ge10": [-1.21, 0.31, 1.74], "O110": [-1.06, -2.37, -0.04], "Ge15": [1.7, -2.59, 1.88]}, "end, those over 0.1 Å from the start": {"H291": [0.6, -0.73, -3.62], "H290": [0.09, -0.98, -3.13], "Si4": [-0.09, -1.42, 0.88], "Ge10": [-1.24, 0.37, 1.74], "O110": [-1.05, -2.39, 0.05]}}, "other_routes_in_r²SCAN": ["Its top lies 0.01 eV over the given one's."], "run_times": ["r²SCAN relaxation in our DFT code (289 atoms): 197 s on 16 vCPUs (AMD EPYC).", "r²SCAN single point with a search for lower states in our DFT code, 5 runs (288 to 290 atoms): 239 to 471 s each on 32 vCPUs (AMD EPYC, Intel Xeon).", "sketches of the reaction's routes from a model of springs: 3 s on 2 vCPUs (AMD EPYC).", "searches for saddles and their ends with a learned potential, and not DFT (290 atoms): 50 s on one shared H100.", "r²SCAN single point in our DFT code, 4 runs (290 atoms): 74 to 123 s each on 16 vCPUs (AMD EPYC, Intel Xeon).", "r²SCAN relaxation of a reaction's end in our DFT code, 8 runs (290 atoms): 142 to 500 s each on 16 vCPUs (AMD EPYC, Intel Xeon).", "r²SCAN elastic band in our DFT code, 2 runs (290 atoms): 871 to 1,892 s each on 32 vCPUs (AMD EPYC, Intel Xeon).", "r²SCAN relaxation of a reaction's end in our DFT code (288 atoms): 281 s on 32 vCPUs (Intel Xeon).", "HSE06 relaxation in our DFT code (289 atoms): 642 s on 32 vCPUs (AMD EPYC).", "HSE06 single point with a search for lower states in our DFT code, 2 runs (288 to 289 atoms): 63 to 87 s each on one H200.", "HSE06 relaxation of a reaction's end in our DFT code, 3 runs (288 to 290 atoms): 20 to 38 s each on one H200.", "HSE06 elastic band in our DFT code (290 atoms): 3,728 s on 60 vCPUs (AMD EPYC).", "HSE06 single point with a search for lower states in our DFT code, 3 runs (290 atoms): 2,693 to 5,160 s each on 60 vCPUs (Intel Xeon).", "HISS single point with a search for lower states in our DFT code, 3 runs (290 atoms): 1,441 to 1,914 s each on 60 vCPUs (AMD EPYC, Intel Xeon).", "HISS single point with a search for lower states in our DFT code (289 atoms): 105 s on one H100.", "HISS single point with a search for lower states in our DFT code (288 atoms): 79 s on one H200.", "r²SCAN displacements of hydrogen in our DFT code, 3 runs (290 atoms): 559 to 894 s each on 16 vCPUs (AMD EPYC, Intel Xeon)."]}